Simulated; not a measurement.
{"fragment": "cyclo[CCHCHCHCH]", "formula": "C5H4", "covered_by": "Al*, 16 in the cell, or 13.8 a nm²", "face": "Al₃Sc(111)", "about": "Part of a network of reactions for the thermal atomic layer deposition of Al3Sc on itself. The slab was cut from the crystal at rev-vdW-DF2's lattice (a = 4.094 Å), and is 7.3 Å thick, with its lowest 50% of atoms held and Al and Sc outermost. In rev-vdW-DF2 it had the lowest surface energy of 9 endings of 5 low-index faces that aren't polar, each in its smallest cell, at chemical potentials midway between those of the film's equilibria with its two neighbouring solids. In rev-vdW-DF2's tests of this slab with Cl, CO and an adatom, a finer k-mesh than the energies' moved an energy of adsorption by up to 0.03 eV (2.3%), a wider cell (where the site was the same) by 0.04 eV (2.8%), and more held layers by 0.11 eV (7.6%), where the percentages are of those energies' mean size.", "method": "Plane-wave PAW DFT in our DFT code. rev-vdW-DF2 made the structures and vibrations, from starts that learned potentials proposed, and r²SCAN+rVV10, optB88-vdW and RPBE are single points on those structures. optB88-vdW is close kin to rev-vdW-DF2, so their agreement shows little. RPBE has no dispersion, so it binds large fragments too weakly, to the slab and to each other. A star marks what is adsorbed. Energies are electronic, with no zero-point energy unless they say so. PET-MAD ran with D3 dispersion. The slab is Al48Sc16, with its lowest 32 atoms held, in a cell of 1.16 nm² by 27.5 Å, with a dipole correction. Its k-mesh is 2×2 shifted for structures and 3×3 shifted for energies, which are extrapolated from a Gaussian smearing of 0.2 eV. Each energy had a search for lower electronic states. rev-vdW-DF2's also tested for a magnet, and the other methods have spin only where it found one. In a bond or a structure the slab's atoms are marked (s) and the layer's (l), and z is from the slab's highest atom under the layer alone. Atoms count as bonded within 1.22 times the sum of their covalent radii plus 0.1 Å, and hollows of different stacking aren't told apart. Wavenumbers are with the slab held still, so by the reduced mass the stretch of a bond to one of its atoms is too low, by up to about half where that atom is much the lighter. The layer is held still too, so the stretch of a heavy atom's bond to one of its light atoms can be several times too low. The layer serves as the surface. Its atoms stay near their places in the lowest arrangement found in which all touch the slab, and none of the slab's moves by over about 1.8 Å. Each energy is taken against that layer alone. Whatever the equation names is added to the whole layer. Whether such a layer would form, or last at a process's temperature, isn't tested here.", "the_layer_alone_in_rev-vdW-DF2": {"copies_by_their_bonds": {"Al to 2 Al and 1 Sc": 12, "Al to 3 Al": 4}, "contacts_of_bonding_length_between_copies": {"Al–Al": 48}}, "known_errors": ["Against 9 binding energies of H, O and small molecules on Ru, Rh and Ir, derived from measurements, the mean absolute error was 0.33 eV (29% of the mean size) in rev-vdW-DF2, 0.49 (43%) in r²SCAN+rVV10, 0.33 (29%) in optB88-vdW and 0.29 (25%) in RPBE. In rev-vdW-DF2, all of them were too strong. RPBE's error is mostly that of NH₃ and two alkanes, which it binds too weakly or not at all. In rev-vdW-DF2, 7 differences between them of over 0.2 eV (0.61 on average) were 25% off, and 100% had the right sign. So rev-vdW-DF2 missed our pass mark (0.2 eV and 25%, with differences under 50% off and 85% right in sign). Trends between faces are barely tested. No measured case had a halogen, a precursor or a large ligand, or was on Mo or a compound.", "That check is of clean faces. Among spectators only two values were checked, water's binding among O on Ru and CO's barrier to burning among O on Rh (with 0.44 of a layer, against the measured 0.5), and the mean absolute error was 0.18 eV (20% of the mean size) in rev-vdW-DF2, 0.33 (37%) in r²SCAN+rVV10, 0.18 (21%) in optB88-vdW and 0.27 (30%) in RPBE. These are too few for a pass.", "A lower arrangement may exist. A fragment that is no step's reactant has seldom had such a start.", "Of 161 random states and tops on covered faces, a search twice as long from another seed found one lower by over 0.1 eV for 29 (18%), by 1.12 eV at most, and only a higher one for 25. It found one for 1 of the 2 that had none.", "In 14 random cases with no spin in the narrower cells, VASP's r²SCAN+rVV10 gave the saddles' heights over their two ends within 0.008 eV of this program's on average (1.0% of their mean size), and 0.04 eV at worst."], "search": "The learned potential PET-MAD relaxed 112 starts, and then 96 changes to the lowest. Another learned potential relaxed the lowest again, with more starts. DFT relaxed 5 of the proposed structures.", "reaction": "5 CH4(g) → cyclo[CCHCHCHCH]* + 8 H2(g)", "its_energy_eV": {"covered": {"rev-vdW-DF2": 5.52, "r²SCAN+rVV10": 6.33, "optB88-vdW": 5.42, "RPBE": 6.96, "range": "1.54 eV, 25% of their mean size (0.91 eV without RPBE)", "signs": "agree"}, "clean": {"rev-vdW-DF2": 4.89, "r²SCAN+rVV10": 5.65, "optB88-vdW": 4.85, "RPBE": 6.45}}, "rise_from_the_clean_face_eV": {"rev-vdW-DF2": 0.63, "r²SCAN+rVV10": 0.68, "optB88-vdW": 0.56, "RPBE": 0.51, "range": "0.17 eV, 29% of their mean size (0.12 eV without RPBE)", "signs": "agree"}, "in_rev-vdW-DF2": {"bonded": "C to 1 Al (×3)", "bonded_on_the_clean_face": "C to 1 Al and 1 Sc; C to 1 Sc (×4)", "bonds_to_the_slab_Å": {"C1–Al(l)": [2.01], "C2–Al(l)": [2.24], "C8–Al(l)": [2.24]}, "own_bonds_Å": {"C1–C2": 1.44, "C2–H3": 1.09, "C2–C4": 1.44, "C4–H5": 1.09, "C4–C6": 1.39, "C6–H7": 1.09, "C1–C8": 1.44, "C6–C8": 1.44, "C8–H9": 1.09}, "bader_charge_e": -1.51, "bader_charges_e": {"C1": -0.75, "C2": -0.4, "H3": 0.04, "C4": -0.07, "H5": 0.04, "C6": -0.07, "H7": 0.04, "C8": -0.4, "H9": 0.05}, "work_function_eV": {"the_layer_alone": 4.29, "with_it": 4.04}, "structure_Å": "C1 0.00 0.00 4.18; C2 0.10 1.40 4.53; H3 -0.77 2.05 4.65; C4 1.38 1.65 5.13; H5 1.72 2.61 5.52; C6 2.10 0.46 5.13; H7 3.11 0.32 5.52; C8 1.28 -0.56 4.53; H9 1.46 -1.63 4.66; Al(l) -1.39 -0.87 3.03; Al(l) 0.18 1.98 2.37; Al(l) 1.75 -0.81 2.36"}, "run_times": ["a search for a fragment's layers with the learned potential PET-MAD (84 atoms): 1,716 s on 16 vCPUs (AMD EPYC).", "anneals by molecular dynamics, and relaxations with a learned potential, and not DFT (80 atoms): 52 s on one shared H100.", "relaxations with a learned potential, and not DFT, 2 runs (80 to 89 atoms): 1 to 35 s each on one shared H100.", "rev-vdW-DF2 relaxation of a slab in our DFT code, 9 runs (80 to 89 atoms): 33 to 208 s each on 16 vCPUs (AMD EPYC, Intel Xeon).", "rev-vdW-DF2 single point on a slab in our DFT code, with a search for lower electronic states, 4 runs (80 to 89 atoms): 17 to 259 s each on 16 vCPUs (AMD EPYC).", "a search for a fragment's poses with the learned potential PET-MAD (89 atoms): 690 s on 16 vCPUs (AMD EPYC).", "r²SCAN+rVV10 single point on a slab in our DFT code, with a search for lower electronic states, 2 runs (80 to 89 atoms): 128 to 192 s each on 16 vCPUs (Intel Xeon).", "optB88-vdW single point on a slab in our DFT code, with a search for lower electronic states, 2 runs (80 to 89 atoms): 47 to 52 s each on 16 vCPUs (AMD EPYC, Intel Xeon).", "RPBE single point on a slab in our DFT code, with a search for lower electronic states, 2 runs (80 to 89 atoms): 34 to 42 s each on 16 vCPUs (AMD EPYC, Intel Xeon).", "rev-vdW-DF2 force constants of an adsorbate by finite differences in our DFT code, 2 runs (89 atoms): 317 to 366 s each on 16 vCPUs (AMD EPYC, Intel Xeon)."]}